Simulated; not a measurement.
{"formula": "Sc4AsTe3", "space_group": "Cmmm", "property": "electron–phonon coupling and superconductivity", "method": {"name": "Harmonic phonons and their coupling to the electrons by linear response in PBEsol, with spin–orbit coupling, and then the isotropic Eliashberg equations, with an assumed μ* of 0.13, the conventional value (arXiv:cond-mat/9604124), which we take at the phonons' root mean square energy", "program": "dft", "known_error": "In our tests on 11 heavy superconductors it gave 0.4 to 3.4 times the measured transition temperatures, and typically 0.8 times."}, "notes": ["The mesh of phonons stands for a supercell 11 Å wide. The electrons' smearing of 0.4 eV, with which the phonons were calculated, can hide a weak charge-density wave. For the sums over the Fermi surface, the phonons and their coupling were interpolated onto a much denser mesh.", "A transition temperature of zero means that none was found down to 0.1 K.", "It's in PBEsol since we don't run r²SCAN's linear response with spin–orbit coupling."], "caution": "Some of these results are doubtful; see the notes after them.", "values": {"electron_phonon_coupling_lambda": 0.31, "lambda_by_the_element_that_moves": {"Sc": 0.16, "As": 0.03, "Te": 0.12}, "three_lowest_branches_share_of_lambda_percent": 19, "most_strongly_coupled_share_of_the_zone_that_gives_half_of_lambda_percent": 46, "superconducting_temperature_K": 0.0, "superconducting_temperature_at_other_mu_star_K": {"0.10": 0, "0.16": 0}, "superconducting_temperature_anisotropic_K": 0.0, "sommerfeld_coefficient_with_phonon_enhancement_mJ_per_K2_per_mol_of_formula_units": 13, "states_of_both_spins_at_fermi_level_per_eV_per_atom": 0.55, "plasma_energy_eV": 3.1, "root_mean_square_fermi_speed_1e6_m_per_s": 0.4, "coupling_weighted_logarithmic_mean_phonon_energy_meV": 15, "coupling_weighted_root_mean_square_phonon_energy_meV": 19, "lambda_times_mean_square_phonon_energy_meV2": 110, "phonon_energy_below_which_half_of_lambda_lies_meV": 16, "highest_phonon_energy_meV": 32}, "structure": {"cell": {"a": 8.269, "b": 11.612, "c": 4.052}, "sites": [["Sc", "4g", 0.2818, 0, 0], ["Sc", "4j", 0, 0.2705, 0.5], ["As", "2c", 0.5, 0, 0.5], ["Te", "2d", 0, 0, 0.5], ["Te", "4e", 0.25, 0.25, 0]], "relaxed_in": "r²SCAN", "starting_structure": "a calculated one from the Alexandria database"}, "ground_state": {"method": "r²SCAN", "program": "dft", "energy_above_hull_meV_per_atom": 49, "magnetic_order": "none"}, "notes_on_the_results": {"notes": ["The values aren't for the structure given, but for the one to which it relaxes again in PBEsol without spin–orbit coupling, where its volume is 4.0% smaller.", "With an eighth of the points on the mesh for the Fermi surface, λ comes out within 1%. The full mesh's density of states is within 3% of the converged one. The phonons' own mesh wasn't refined. The phonons were calculated directly at none of the wavevectors that would double the primitive cell, so an instability there could be missed."]}, "run_times": {"this_property": ["PBEsol single point (8 atoms, 54 k-points): 5 s on 4 vCPUs (Intel Xeon 6975P-C).", "PBEsol single point (8 atoms, 432 k-points): 2 s on one H100 GPU.", "PBEsol relaxation (8 atoms, 224 k-points, 5 steps): 20 s on 4 vCPUs (Intel Xeon Platinum 8488C).", "PBEsol+SOC DFPT electron–phonon coupling with its ground state, Boltzmann resistivity and Eliashberg equations (8 atoms, 243 k-points, 9-point q-mesh, 4,608-point fine k- and q-mesh): 1.8 h on 60 vCPUs (Intel Xeon).", "Together these used 110 vCPU-hours and 2 s of an H100."]}}